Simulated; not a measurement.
{"formula": "Y4CAsSe2", "space_group": "P2/m", "property": "Bader charges", "method": {"name": "r²SCAN, with Bader's analysis of the density", "program": "our DFT code", "known_error": "In our tests on over 100 crystals, our DFT code's and VASP's mean charges of an element differed by 0.01 e in the median, and by about 0.3 e at most, in perchlorates, where our DFT code's match a calculation with all the electrons."}, "notes": ["Sites are numbered by element in the order of the structure's list, and are given only where an element's atoms differ by 0.05 e or more.", "A Bader charge is not an oxidation state: in a salt it's usually smaller, and in an alloy it also counts how the atoms share the space.", "Our own script averages the atoms' charges, and gives any maximum of the density on a bond between two like atoms of a non-metal or metalloid to those atoms.", "Electrons between the atoms, as in an electride, count as an atom's unless the density has a maximum there."], "values": {"mean_charges_e": {"Y": 1.81, "C": -2.35, "As": -1.92, "Se": -1.48}, "charges_of_unlike_sites_e": {"Se1": -1.51, "Se2": -1.45}, "mean_basin_volumes_Å3": {"Y": 15.3, "C": 23.3, "As": 31.1, "Se": 31.7}}, "structure": {"cell": {"a": 6.895, "b": 3.927, "c": 6.984, "beta": 108.87}, "sites": [["Y", "2m", 0.2331, 0, 0.7786], ["Y", "2n", 0.2184, 0.5, 0.2132], ["C", "1a", 0, 0, 0], ["As", "1e", 0.5, 0.5, 0], ["Se", "1f", 0, 0.5, 0.5], ["Se", "1g", 0.5, 0, 0.5]], "relaxed_in": "r²SCAN", "starting_structure": "a calculated one from the Alexandria database"}, "ground_state": {"method": "r²SCAN", "program": "our DFT code", "energy_above_hull_meV_per_atom": 37, "magnetic_order": "none"}, "run_times": {"this_property": ["Our DFT code, r²SCAN single point with Bader charges (8 atoms, 490 k-points): 12 s on 16 vCPUs (AMD EPYC)."]}}